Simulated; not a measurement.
{"formula": "Mg6Ag2Ga", "space_group": "Immm", "property": "relaxed structure and formation energy", "method": {"name": "r²SCAN", "program": "dft", "known_error": "On alloys and other crystals with few anions or none in our tests, it missed measured formation enthalpies by 0.05 eV per atom and volumes by 1.5% on average. Its competing phases and elements may have used any of our builds. Put on one zero, their energies agreed within 0.13 meV per atom in nine of ten, but about one magnetic run in fifty ended in another state."}, "notes": ["A learned potential took the relaxation's first steps, and DFT finished it. No distortion of lower symmetry was looked for, except any that an order of spins or orbitals brings, so the crystal may be unstable against one.", "The hull is built from a list of measured and predicted phases of these elements, in the same method. Most of those were relaxed by a learned potential and then loosely by DFT, which in a few left the potential's cell as it was.", "In our tests the cohesive energies of 22 transition metals missed by 0.4 eV per atom on average, and a compound carries its elements' errors in proportion.", "The states at the Fermi level are averaged over about 0.1 eV.", "A label such as Mg1 counts that element's sites, in the structure's order.", "The formation energy is relative to hcp Mg, fcc Ag and α-Ga.", "Our list of phases has no other structure of this formula, so none was compared."], "values": {"formation_energy_eV_per_atom": -0.103, "energy_above_hull_meV_per_atom": 55, "cohesive_energy_eV_per_atom": 2.2, "band_gap_eV": 0.0, "states_at_fermi_level_per_eV_per_atom": 0.31, "unenhanced_sommerfeld_coefficient_mJ_per_K2_per_mol_of_atoms": 0.73, "density_g_per_cm3": 3.89, "volume_Å3_per_atom": 20.47, "magnetic_order": "none", "dimensions_of_bonding": 3, "is_polar": false, "nearest_neighbours_Å": {"Mg–Ag": 2.69, "Ag–Ga": 2.77, "Mg–Ga": 2.9}, "neighbours": {"Mg1": "3 Ag (1 at 2.69 and 2 at 2.86 Å), 1 Ga at 3.05 Å and 9 Mg at 3.16 to 3.63 Å", "Mg2": "2 Ag at 2.72 and 2.81 Å, 2 Ga at 2.90 and 2.92 Å and 9 Mg at 3.16 to 3.55 Å", "Mg3": "3 Ag (2 at 2.83 and 1 at 2.84 Å), 2 Ga at 3.00 and 3.28 Å and 9 Mg at 3.11 to 3.63 Å", "Ag1": "8 Mg (2 at 2.72, 2 at 2.84 and 4 at 2.86 Å), 1 Ga at 2.77 Å and 1 Ag at 2.87 Å", "Ag2": "8 Mg (2 at 2.69, 2 at 2.81 and 4 at 2.83 Å) and 1 Ag at 2.75 Å", "Ga1": "2 Ag at 2.77 Å and 8 Mg (4 at 2.92 and 4 at 3.00 Å)", "Ga2": "12 Mg (4 at 2.90, 4 at 3.05 and 4 at 3.28 Å) [icosahedron]"}, "lowest_mixture_of_other_formulas": [{"formula": "Mg2Ag", "space_group": "Fd-3m", "share_of_atoms": 0.5, "formation_energy_eV_per_atom": -0.16, "structure_is_from": "Alexandria"}, {"formula": "Mg5Ga2", "space_group": "Ibam", "share_of_atoms": 0.389, "formation_energy_eV_per_atom": -0.142, "structure_is_from": "the Materials Project"}, {"formula": "MgAg", "space_group": "Pm-3m", "share_of_atoms": 0.111, "formation_energy_eV_per_atom": -0.211, "structure_is_from": "the Materials Project"}], "energy_above_that_mixture_meV_per_atom": 55}, "structure": {"cell": {"a": 8.404, "b": 8.987, "c": 9.755}, "sites": [["Mg", "8l", 0, 0.2111, 0.1634], ["Mg", "8m", 0.3103, 0, 0.2512], ["Mg", "8n", 0.3152, 0.2855, 0], ["Ag", "4e", 0.1705, 0, 0], ["Ag", "4i", 0, 0, 0.3591], ["Ga", "2b", 0, 0.5, 0.5], ["Ga", "2d", 0.5, 0, 0.5]], "relaxed_in": "r²SCAN", "before_relaxation": {"source": "a calculated one from the Alexandria database", "space_group": "Immm", "cell": {"a": 8.506, "b": 9.069, "c": 9.765}, "sites": [["Mg", "8l", 0, 0.2146, 0.1637], ["Mg", "8m", 0.3104, 0, 0.2528], ["Mg", "8n", 0.3158, 0.2853, 0], ["Ag", "4e", 0.1694, 0, 0], ["Ag", "4i", 0, 0, 0.3573], ["Ga", "2b", 0, 0.5, 0.5], ["Ga", "2d", 0.5, 0, 0.5]]}}, "notes_on_the_results": {"notes": ["No moments survive from a start with parallel spins."]}, "run_times": {"relaxation_and_ground_state": ["The learned potential PET-MAD, first guess at the structure, which DFT may not use (18 atoms): 12 s on 4 vCPUs (AMD EPYC).", "r²SCAN single point, 2 runs (18 atoms): 30 s (96 k-points, light settings) and 43 s (3×3×3 k-mesh, spin-polarised) on 4 vCPUs (Intel Xeon).", "r²SCAN single point, 2 runs (18 atoms): 15 s (256 k-points) and 16 s (96 k-points, spin-polarised, light settings) on 16 vCPUs (Intel Xeon).", "r²SCAN relaxation, 2 runs (18 atoms): 14 s (96 k-points, 5 steps) and 65 s (256 k-points, 8 steps) on 16 vCPUs (Intel Xeon).", "r²SCAN single point with band energies (18 atoms, 5×5×5 k-mesh, bands at 153 k-points): 36 s on 16 vCPUs (Intel Xeon).", "Together these used 45 vCPU-minutes."]}}